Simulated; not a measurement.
{"formula": "LaNiO3", "space_group": "I4/mcm", "property": "magnetic ground state among collinear orders", "method": {"name": "r²SCAN+U (U = 2.4 eV on Ni)", "program": "dft", "known_error": "On oxides and halides with a U in our tests, it told rightly whether a magnet has a net moment or is an antiferromagnet in 158 of 184, missed measured ordered moments by 0.3 μB on average, and gave an order to 10 of 11 that really have none. Its competing phases and elements may have used any of our builds. Put on one zero, their energies agreed within 0.13 meV per atom in nine of ten, but about one magnetic run in fifty ended in another state."}, "notes": ["The moments are spins alone, and a site's is that within a sphere whose radius is about 0.4 of its atom's shortest bond.", "A label such as O1 counts that element's sites, in the structure's order.", "The polarisation is averaged over about 0.1 eV."], "caution": "Some of these results are doubtful; see the notes after them.", "structure": {"cell": {"a": 5.402, "c": 7.774}, "sites": [["La", "4b", 0, 0.5, 0.25], ["Ni", "4c", 0, 0, 0], ["O", "4a", 0, 0, 0.25], ["O", "8h", 0.2069, 0.7069, 0]], "relaxed_in": "r²SCAN+U (U = 2.4 eV on Ni)", "starting_structure": "a calculated one from the Open Quantum Materials Database"}, "values": {"magnetic_order": "ferromagnetic", "kind_of_order_is_decided_in_this_method": true, "net_moment_μB_per_formula_unit": 1.0, "magnetisation_T": 0.21, "site_moments_μB": {"Ni": 1.19, "O1": -0.08, "O2": -0.08}, "spin_polarisation_at_fermi_level_percent": 100, "whole_band_gap_of_the_insulating_spin_eV": 2.51, "list_of_orders": [{"order": "parallel spins", "energy_meV_per_magnetic_atom": 0}, {"order": "spins opposed in 1/4 of the Ni–Ni pairs at 3.82 Å and none at 3.89 Å", "energy_meV_per_magnetic_atom": 36}, {"order": "spins opposed in half of the Ni–Ni pairs at 3.82 Å and none at 3.89 Å", "energy_meV_per_magnetic_atom": 113}, {"order": "spins opposed in half of the Ni–Ni pairs at 3.82 Å and half at 3.89 Å", "energy_meV_per_magnetic_atom": 126}, {"order": "spins opposed in all of the Ni–Ni pairs at 3.82 Å and all at 3.89 Å (0.9 μB on Ni)", "energy_meV_per_magnetic_atom": 432}]}, "ground_state": {"method": "r²SCAN+U", "program": "dft", "energy_above_hull_meV_per_atom": 0}, "notes_on_the_results": {"notes": ["By their coarse meshes of k-points, the list's energies can be several meV off.", "The crystal's relaxation began in space group Fmmm with 10 atoms in the primitive cell, and ended within 0.03 Å of the higher symmetry of space group I4/mcm.", "The pairs that O bridges at over 140° are Ni–O–Ni at 3.82 Å (160°) and 3.89 Å (180°).", "This is the lowest state found from nine collinear starts. The list's distances and energies, per Ni, are from rougher runs with fewer k-points, on the structure relaxed from parallel spins. With the two compared states relaxed and with the full k-points, the best other state lies 36 meV per Ni higher. The best other state turns over less often than the simplest orders do, as with two layers up and two down, or unevenly, as with one spin in four. Against parallel spins, the lowest of the simplest lies at +112 meV per Ni with the full k-points. The list leaves out further states, from +137 up.", "The electrons with a U may settle in several states, and this is the lowest that a search found in this cell.", "It is a half-metal, with its gap in the minority spin.", "The crystal comes out as a metal with its U, which suits insulators: a U favours moments, and an order of charges or orbitals that would open a gap can be missed."]}}